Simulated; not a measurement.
{"material": "amorphous SiO₂/largely crystalline HfO₂ with an oxide layer of 75% Tm and 25% C", "family": "dipole layers between amorphous silica and largely crystalline hafnia", "design": {"dopant": "Tm", "codopant": "C", "share": 25}, "added_cations_1e14_per_cm2": {"C": 1.81, "Tm": 5.44}, "method": "Learned potentials made this structure. NEP89 quenched the two films, and PET-MAD relaxed them, and then, with every mass set to 25 u, melted the middle of the stack at 5000 K, held it at 3200 K for 4.5 ps, cooled it to 1400 K in 9 ps and then to 100 K, and relaxed it. r²SCAN in our DFT code at 500 eV (PAW, Γ point, dipole correction) then relaxed it for up to 12 steps, towards 0.12 eV/Å. Atoms tagged 0 stayed where the potentials put them, and those tagged 2 moved as one body. The undoped stacks' and crystalline oxides' values were calculated beforehand in our DFT code, with the same PAW files. A threshold shift is the vacuum step of a blank, which is the same stack with a layer of HfO₂, less this stack's. The learned potential is poor for open 4f shells, so it melted Lu in place of Tm, and only the DFT relaxation tells the two apart. There Tm is trivalent, with its 4f electrons held in the core, so their levels are left out of the gap. In trials with C alone, no chain of bonds joined the silica to the hafnia in 12 of 16 cells. The shift of such a cell is that of two separate faces with the oxide between them, and not of a bonded gate stack. About half of the carbon was free CO₂.", "check_against_measurements": "This method missed its check: for six elements, differences between mean shifts were 0.32 V off, where 0.25 was allowed and predicting no change gives 0.44. That supports a large change's direction, and not its size. The other quantities are unchecked. No measured shift was compared for C. No measured shift was compared for Tm.", "limits": "There is no silicon channel, gate metal or fixed charge, and the layer was put at the interface by hand. The potentials have no explicit long-range electrostatics. PET-MAD's energies favour large dipoles more than r²SCAN's do, so it probably exaggerates differences between layers. The slab's free faces can set its gap. The melt's height is fixed by an assumed volume for each oxide, which the added thickness mostly repeats.", "note": "This is one small glass. Its step scatters from glass to glass by 0.6 to 1.2 V, depending on the layer, so only the mean of many is a prediction. A state's shares are as our DFT code divides it among the atoms, and another division would give other shares.", "caution": "Some of these results are doubtful; see the notes after them.", "zero_of_the_shifts": "The blank only adds HfO₂ to HfO₂, which should shift nothing, yet its vacuum step lies 0.26 ± 0.05 V from that of the stack with no layer, for an unknown cause. So the zero of these shifts is unsure by about that much, and those from the blank were mostly more negative than the measured ones.", "threshold_shift_of_all_cells_V": {"mean": -0.318, "standard_error": 0.092, "cells": 124, "mean_from_the_stack_with_no_layer": -0.047}, "r2SCAN": {"vacuum_step_hafnia_less_silica_eV": -0.991, "slab_gap_eV": 4.213, "highest_filled_state_shares": {"Si": 0.0, "O": 0.95, "Hf": 0.04, "Tm": 0.01, "C": 0.0}, "lowest_empty_state_shares": {"Si": 0.0, "O": 0.42, "Hf": 0.57, "Tm": 0.01, "C": 0.0}, "threshold_shift_V": -0.787, "largest_force_left_eV_per_angstrom": 0.032, "dopants": {"C": {"effective_coordination_number": 2.86, "oxygen_bond_angstrom": 1.277, "share_of_its_oxygens_on_Si": 0.17, "share_of_its_oxygens_on_Hf": 0.33}, "Tm": {"effective_coordination_number": 4.94, "oxygen_bond_angstrom": 2.193, "share_of_its_oxygens_on_Si": 0.29, "share_of_its_oxygens_on_Hf": 0.62}}, "Si_O_Si_bridges": 44, "oxygens_on_one_Si": 8, "O_O_bonds": 0}, "structure_from_the_learned_potentials": {"cell_angstrom": [10.5, 10.5, 29.0], "elements": "Si O O Si O O O O O O O O O O Si O O O O Si O Si O Si O O O Si O O Si O Si Si O O O O O Si O O Si Si Si Si Si O O O O O O Si Si O O O Si Si Si Si O O O O O O Si Si O O O O O Hf O O Hf Hf O O O Hf Hf O Hf O Hf O O Hf O O O O O O O O O O Hf Hf O Hf O Hf Hf Hf O O Hf O O O O O O O O Hf O O O O O O Hf O O Hf O Hf Hf O Hf O Hf Hf Hf O O O O Tm O Tm Tm O O Tm O O O O C O Tm C O O O O Tm", "tags": "011000001100101101111111010100100110011011101011111001101100001100000110122221121212221222111222221221211121111121112211121121211222111122212122111111111111111111111", "positions_angstrom": [[5.218, 5.362, 7.808], [9.083, 8.042, 11.724], [8.444, 3.66, 9.106], [4.324, 3.213, 5.919], [1.137, 1.319, 5.734], [6.629, 0.207, 5.937], [0.399, 10.289, 7.889], [4.559, 6.758, 7.249], [3.207, 3.456, 9.722], [2.872, 9.027, 12.68], [2.836, 3.386, 5.277], [2.194, 7.564, 6.464], [0.87, 8.206, 9.74], [7.838, 1.337, 8.054], [1.682, 3.183, 9.194], [9.034, 6.1, 9.819], [4.456, 1.588, 6.047], [9.081, 9.479, 9.6], [4.12, 7.212, 11.01], [8.397, 1.654, 12.157], [5.22, 5.264, 9.394], [4.599, 9.645, 9.205], [4.034, 10.294, 10.59], [4.779, 3.786, 9.946], [0.028, 6.51, 5.316], [8.367, 0.003, 12.187], [10.154, 7.907, 7.47], [8.441, 6.64, 11.212], [5.563, 3.87, 5.043], [4.366, 4.037, 7.341], [3.126, 1.654, 13.599], [4.326, 9.26, 6.096], [7.028, 4.199, 5.744], [9.541, 4.834, 8.917], [0.881, 7.35, 13.089], [3.38, 8.829, 8.461], [7.637, 2.713, 5.953], [5.83, 8.659, 9.656], [4.35, 0.701, 13.079], [1.472, 2.885, 6.013], [2.489, 5.219, 11.874], [6.803, 6.776, 11.299], [5.567, 7.816, 11.036], [0.607, 7.782, 6.146], [0.741, 1.302, 11.496], [0.201, 0.11, 6.267], [9.319, 9.568, 11.215], [4.978, 3.93, 11.57], [0.293, 10.242, 11.432], [8.727, 5.608, 12.422], [5.58, 8.956, 12.294], [1.792, 2.91, 7.605], [9.182, 0.542, 5.956], [3.69, 4.46, 12.52], [7.45, 2.392, 9.243], [9.522, 5.233, 7.366], [5.855, 2.773, 9.268], [1.166, 1.903, 10.054], [10.381, 8.952, 8.702], [7.81, 1.194, 6.452], [5.103, 0.162, 6.489], [3.623, 8.076, 7.035], [0.551, 4.371, 9.382], [7.638, 1.907, 10.763], [5.194, 0.178, 8.097], [0.514, 9.245, 5.432], [6.644, 5.122, 7.04], [0.252, 3.848, 5.54], [9.777, 5.136, 5.778], [4.161, 9.855, 12.183], [1.91, 1.417, 12.567], [8.309, 4.967, 5.057], [6.554, 7.681, 16.747], [5.432, 8.416, 22.133], [5.433, 5.697, 21.948], [1.935, 6.951, 23.53], [1.934, 5.698, 21.948], [6.773, 6.145, 14.729], [7.377, 8.379, 18.425], [5.43, 1.696, 23.522], [3.647, 1.678, 20.16], [3.68, 0.403, 23.886], [0.269, 9.847, 20.339], [7.181, 9.533, 22.419], [0.182, 4.288, 22.436], [1.929, 3.171, 22.14], [5.213, 0.579, 19.834], [7.178, 2.843, 23.956], [8.929, 1.696, 23.524], [8.932, 3.174, 22.143], [7.161, 10.034, 20.143], [7.072, 3.304, 18.32], [6.701, 7.296, 19.872], [7.181, 8.097, 23.952], [1.925, 0.447, 21.935], [8.936, 5.702, 21.954], [8.928, 0.449, 21.935], [1.934, 8.418, 22.132], [9.011, 9.603, 18.223], [0.179, 2.842, 23.957], [5.43, 0.445, 21.934], [4.503, 7.512, 14.377], [3.682, 4.286, 22.428], [3.167, 8.57, 18.619], [3.918, 6.813, 19.142], [5.572, 5.698, 19.828], [3.683, 8.099, 23.951], [2.164, 5.786, 19.889], [7.585, 5.736, 16.565], [10.392, 3.083, 18.447], [6.196, 5.197, 17.957], [3.717, 4.619, 20.316], [5.432, 6.949, 23.531], [5.847, 1.816, 18.508], [8.598, 1.991, 18.719], [1.497, 7.434, 18.746], [7.178, 0.401, 23.891], [3.685, 5.654, 23.903], [1.929, 10.18, 18.215], [8.972, 4.935, 14.905], [8.744, 7.002, 17.741], [3.683, 9.534, 22.415], [6.924, 4.179, 20.214], [8.66, 8.123, 14.649], [7.183, 5.654, 23.909], [3.663, 9.592, 20.241], [8.933, 8.42, 22.141], [0.099, 1.894, 20.107], [9.093, 0.361, 19.835], [5.432, 3.17, 22.137], [0.19, 5.655, 23.912], [1.928, 1.696, 23.523], [0.684, 4.595, 19.558], [1.858, 0.912, 19.872], [9.823, 6.686, 14.138], [1.731, 2.2, 18.147], [0.184, 9.536, 22.417], [0.177, 0.401, 23.892], [8.935, 6.953, 23.537], [1.47, 0.881, 16.546], [7.181, 4.288, 22.434], [10.323, 1.991, 16.478], [3.68, 2.843, 23.952], [0.187, 8.099, 23.95], [5.618, 10.002, 15.88], [7.009, 4.68, 13.333], [8.934, 4.227, 17.532], [10.484, 8.185, 17.337], [2.09, 8.174, 14.646], [6.943, 3.524, 16.189], [5.236, 9.582, 18.083], [8.76, 2.961, 15.447], [7.806, 2.521, 13.405], [0.957, 9.575, 15.859], [4.708, 5.465, 13.456], [3.479, 3.217, 13.522], [4.055, 6.336, 14.262], [2.97, 6.003, 14.758], [2.04, 7.355, 11.29], [4.904, 9.545, 16.778], [9.956, 2.127, 12.063], [3.754, 8.966, 16.592], [2.729, 1.3, 15.107], [0.533, 6.954, 15.692], [6.59, 8.278, 14.692]]}, "structure_after_r2SCAN": {"cell_angstrom": [10.5, 10.5, 29.0], "elements": "Si O O Si O O O O O O O O O O Si O O O O Si O Si O Si O O O Si O O Si O Si Si O O O O O Si O O Si Si Si Si Si O O O O O O Si Si O O O Si Si Si Si O O O O O O Si Si O O O O O Hf O O Hf Hf O O O Hf Hf O Hf O Hf O O Hf O O O O O O O O O O Hf Hf O Hf O Hf Hf Hf O O Hf O O O O O O O O Hf O O O O O O Hf O O Hf O Hf Hf O Hf O Hf Hf Hf O O O O Tm O Tm Tm O O Tm O O O O C O Tm C O O O O Tm", "tags": "011000001100101101111111010100100110011011101011111001101100001100000110122221121212221222111222221221211121111121112211121121211222111122212122111111111111111111111", "positions_angstrom": [[5.218, 5.362, 7.808], [9.081, 7.988, 11.706], [8.438, 3.652, 9.108], [4.324, 3.213, 5.919], [1.137, 1.319, 5.734], [6.629, 0.207, 5.937], [0.399, 10.289, 7.889], [4.559, 6.758, 7.249], [3.204, 3.427, 9.705], [2.869, 8.968, 12.642], [2.836, 3.386, 5.277], [2.194, 7.564, 6.464], [0.865, 8.2, 9.726], [7.838, 1.337, 8.054], [1.677, 3.156, 9.195], [9.054, 6.078, 9.813], [4.456, 1.588, 6.047], [9.068, 9.451, 9.584], [4.128, 7.174, 10.949], [8.39, 1.582, 12.111], [5.218, 5.234, 9.393], [4.606, 9.635, 9.194], [4.044, 10.278, 10.578], [4.774, 3.747, 9.922], [0.028, 6.51, 5.316], [8.361, -0.059, 12.153], [10.154, 7.907, 7.47], [8.431, 6.588, 11.206], [5.563, 3.87, 5.043], [4.366, 4.037, 7.341], [3.126, 1.571, 13.585], [4.326, 9.26, 6.096], [7.028, 4.199, 5.744], [9.544, 4.812, 8.913], [0.876, 7.224, 13.052], [3.38, 8.829, 8.461], [7.637, 2.713, 5.953], [5.837, 8.643, 9.625], [4.356, 0.645, 13.049], [1.472, 2.885, 6.013], [2.491, 5.135, 11.837], [6.802, 6.747, 11.242], [5.57, 7.784, 10.992], [0.607, 7.782, 6.146], [0.738, 1.253, 11.478], [0.201, 0.11, 6.267], [9.323, 9.511, 11.196], [4.976, 3.848, 11.55], [0.289, 10.196, 11.409], [8.677, 5.532, 12.396], [5.574, 8.903, 12.261], [1.792, 2.91, 7.605], [9.182, 0.542, 5.956], [3.678, 4.366, 12.494], [7.445, 2.383, 9.23], [9.522, 5.233, 7.366], [5.855, 2.755, 9.233], [1.174, 1.868, 10.046], [10.381, 8.952, 8.702], [7.81, 1.194, 6.452], [5.103, 0.162, 6.489], [3.623, 8.076, 7.035], [0.548, 4.343, 9.38], [7.626, 1.862, 10.732], [5.194, 0.178, 8.097], [0.514, 9.245, 5.432], [6.644, 5.122, 7.04], [0.252, 3.848, 5.54], [9.777, 5.136, 5.778], [4.158, 9.803, 12.157], [1.895, 1.36, 12.565], [8.309, 4.967, 5.057], [6.491, 7.513, 16.681], [5.321, 8.119, 22.017], [5.322, 5.4, 21.833], [1.824, 6.655, 23.414], [1.823, 5.401, 21.833], [6.732, 6.029, 14.673], [7.293, 8.165, 18.369], [5.319, 1.399, 23.406], [3.54, 1.387, 20.048], [3.569, 0.106, 23.771], [0.135, 9.569, 20.205], [7.07, 9.237, 22.303], [0.071, 3.992, 22.32], [1.818, 2.874, 22.024], [5.112, 0.326, 19.72], [7.067, 2.546, 23.84], [8.818, 1.399, 23.408], [8.82, 2.878, 22.027], [7.058, 9.768, 20.035], [6.979, 3.074, 18.188], [6.571, 7.048, 19.774], [7.07, 7.801, 23.836], [1.814, 0.151, 21.819], [8.825, 5.405, 21.839], [8.817, 0.152, 21.82], [1.823, 8.121, 22.016], [8.874, 9.455, 18.079], [0.068, 2.546, 23.842], [5.319, 0.148, 21.818], [4.465, 7.418, 14.291], [3.57, 3.989, 22.313], [3.08, 8.3, 18.514], [3.822, 6.532, 18.984], [5.464, 5.443, 19.711], [3.572, 7.803, 23.835], [2.06, 5.528, 19.784], [7.534, 5.57, 16.506], [10.306, 2.84, 18.371], [6.122, 4.979, 17.847], [3.607, 4.36, 20.204], [5.321, 6.653, 23.415], [5.77, 1.571, 18.403], [8.507, 1.774, 18.606], [1.403, 7.199, 18.683], [7.067, 0.105, 23.775], [3.574, 5.358, 23.788], [1.8, 9.896, 18.095], [8.943, 4.836, 14.872], [8.691, 6.826, 17.699], [3.572, 9.238, 22.299], [6.806, 3.902, 20.084], [8.65, 7.992, 14.644], [7.072, 5.358, 23.793], [3.556, 9.308, 20.133], [8.822, 8.124, 22.025], [-0.004, 1.628, 20.021], [8.979, 0.138, 19.731], [5.321, 2.873, 22.021], [0.079, 5.358, 23.796], [1.817, 1.399, 23.407], [0.574, 4.329, 19.512], [1.746, 0.622, 19.773], [9.824, 6.568, 14.126], [1.65, 1.95, 18.107], [0.072, 9.239, 22.301], [0.066, 0.104, 23.776], [8.824, 6.656, 23.421], [1.439, 0.705, 16.462], [7.07, 3.992, 22.318], [10.317, 1.828, 16.371], [3.568, 2.547, 23.836], [0.076, 7.802, 23.835], [5.475, 9.816, 15.774], [6.949, 4.554, 13.306], [8.865, 4.012, 17.451], [10.421, 8.082, 17.297], [2.087, 8.066, 14.607], [6.898, 3.389, 16.035], [5.102, 9.372, 17.969], [8.762, 2.83, 15.363], [7.776, 2.426, 13.348], [0.866, 9.461, 15.725], [4.68, 5.37, 13.421], [3.469, 3.137, 13.512], [4.038, 6.231, 14.243], [2.987, 5.886, 14.801], [2.044, 7.293, 11.263], [4.772, 9.347, 16.668], [9.943, 2.072, 12.028], [3.625, 8.757, 16.475], [2.751, 1.177, 15.086], [0.534, 6.836, 15.661], [6.566, 8.147, 14.638]]}, "notes_on_the_results": {"known_limit": "Where our DFT code holds a lanthanide's 4f shell in the core, it uses pslibrary's PAW files with an added f projector. That projector was set by agreement with VASP, so a repeat in VASP isn't wholly independent. "}, "run_times": ["melt and quench of 2 cells with the learned potential PET-MAD, 64 runs (165 atoms): 2,733 to 6,020 s each on 4 vCPUs (AMD EPYC).", "r²SCAN relaxation in our DFT code, 126 runs (165 atoms): 150 to 1,183 s each on 16 vCPUs (AMD EPYC, Intel Xeon).", "HSE06 single point in our DFT code, 4 runs (165 atoms): 540 to 1,807 s each on 16 vCPUs (AMD EPYC, Intel Xeon)."]}